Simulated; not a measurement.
{"step": "AlF* → Al* + F*", "face": "Al₃Ti(110)", "about": "Part of a network of reactions for the thermal atomic layer deposition of Al3Ti on itself. The slab was cut from the crystal at rev-vdW-DF2's lattice (a = 3.833, c = 8.610 Å), and is 8.1 Å thick, with its lowest 57% of atoms held and Al outermost. In rev-vdW-DF2 it had the lowest surface energy of 23 endings of 9 low-index faces that aren't polar, each in its smallest cell, at chemical potentials midway between those of the film's equilibria with its two neighbouring solids. In rev-vdW-DF2's tests of this slab with Cl, CO and an adatom, a finer k-mesh than the energies' moved an energy of adsorption by up to 0.03 eV (1.9%), a wider cell (where the site was the same) by 0.007 eV (0.5%), and more held layers by 0.07 eV (4.5%), where the percentages are of those energies' mean size.", "method": "Plane-wave PAW DFT in our DFT code. rev-vdW-DF2 made the structures and vibrations, from starts that learned potentials proposed, and r²SCAN+rVV10, optB88-vdW and RPBE are single points on those structures. optB88-vdW is close kin to rev-vdW-DF2, so their agreement shows little, and RPBE has no dispersion, so it binds large fragments too weakly. A star marks what is adsorbed. Each fragment is alone in its cell on a clean face, where a film that grows is crowded and rough. Energies are electronic, with no zero-point energy unless they say so. The slab is Al66Ti18, with its lowest 48 atoms held, in a cell of 1.40 nm² by 25 Å, with a dipole correction. Its k-mesh is 2×2 shifted for structures and 3×3 shifted for energies, which are extrapolated from a Gaussian smearing of 0.2 eV. Each energy had a search for lower electronic states. rev-vdW-DF2's also tested for a magnet, and the other methods have spin only where it found one. Wavenumbers are with the slab held still, so by the reduced mass the stretch of a bond to one of its atoms is too low, by up to about half where that atom is much the lighter. Reactants and products are each at their lowest found, and apart, from runs that aren't among those timed here. Free molecules and solids were relaxed in rev-vdW-DF2 too, in cells and meshes of their own, and each method has one cutoff for them and the slab. Atoms count as bonded within 1.22 times the sum of their covalent radii plus 0.1 Å, and hollows of different stacking aren't told apart.", "search": "The learned potential PET-MAD began 18 scans and 40 guesses with the bonds half made, and refined the lowest, which it also tried at 24 other places. Another learned potential climbed from 32 copies of the lowest tops. DFT tried 2 of the lowest paths, and a lower one may exist. Moves between sites and conformers are taken to be faster than the step. One calculator jumped between all these structures, which is the likely cause of any warning on its trajectory's energy.", "known_errors": ["Against 15 barriers of small molecules on Ru, Rh, Ir and NiAl, derived from measurements (three are those of functionals that match molecular beams, one of them RPBE), the mean absolute error was 0.41 eV (46% of the mean size) in rev-vdW-DF2, 0.50 (55%) in r²SCAN+rVV10, 0.35 (39%) in optB88-vdW and 0.16 (18%) in RPBE. On average rev-vdW-DF2 put the 7 from the gas 0.56 eV (77%) too low, the 5 splittings on the surface 0.29 eV (31%) too low and the 3 recombinations 0.28 eV (22%) too high. In rev-vdW-DF2, 29 differences between them of over 0.2 eV (0.87 on average) were 58% off, and 86% had the right sign. So rev-vdW-DF2 missed our pass mark (0.2 eV and 25%, with differences under 50% off and 85% right in sign). RPBE met it. Trends between faces are barely tested. No measured case had a halogen, a precursor or a large ligand, or was on Mo or a silicide.", "In all 26 whole reactions that were checked against tabulated enthalpies (of metal halides, carbonyls and RuO₄), all four methods put the way from the gaseous precursor to the film too far uphill, by a mean 1.6 to 1.9 eV a molecule (47% to 57% of the mean size). Their spread doesn't show this error, and how it's shared among the steps is unknown.", "A random 162 steps were searched again on PET-MAD alone, about three times as hard and from another seed. In rev-vdW-DF2 its top was over 0.1 eV lower (about 14% of a typical barrier) in 24, and that much higher in 11. Only 10 of the lower ones were converged saddles that lead to the products, and those were at most 0.5 eV lower.", "As a test of the program alone, VASP made r²SCAN+rVV10 single points on the same structures for 1099 steps of smaller fragments without spin. Its barriers differed from our DFT code's by a mean 0.004 eV (0.6% of their mean size), and by at most 0.03."], "outcome": "The top is a saddle that was converged on DFT's forces, with a negative curvature along its mode. DFT relaxations from its two sides gave the structures before and after it. Those could stop at 0.05 eV/Å, so either may be a shelf and no true minimum.", "top_above_the_reactants_eV": {"rev-vdW-DF2": 0.71, "r²SCAN+rVV10": 0.87, "optB88-vdW": 0.69, "RPBE": 0.74, "range": "0.18 eV, 24% of their mean size (0.18 eV without RPBE)"}, "top_above_the_free_molecule_eV": {"rev-vdW-DF2": -1.15, "r²SCAN+rVV10": -1.46, "optB88-vdW": -1.08, "RPBE": -0.91, "range": "0.55 eV, 48% of their mean size (0.38 eV without RPBE)", "signs": "agree"}, "reaction_energy_eV": {"rev-vdW-DF2": 0.33, "r²SCAN+rVV10": 0.36, "optB88-vdW": 0.32, "RPBE": 0.38, "range": "0.06 eV, 17% of their mean size (0.04 eV without RPBE)", "signs": "agree"}, "rates": {"about": "By transition-state theory, at kT/h over the highest in free energy of the top and the two sides, with no tunnelling, diffusion or count of equivalent paths. Where two fragments meet, a constant is per site, and is to be multiplied by both coverages. The adsorbate's atoms vibrate harmonically on a rigid slab, with imaginary modes and those under 50 cm⁻¹ raised to that, which understates the entropy of what is loosely bound.", "°C": [200, 300, 400], "forward": {"rev-vdW-DF2_zero_point_change_to_the_top_eV": -0.02, "rev-vdW-DF2_prefactor_over_the_top_at_300_°C_per_s": "2.0e+12", "log10_rate_constant_per_s": {"rev-vdW-DF2": [5.0, 6.3, 7.2], "r²SCAN+rVV10": [3.3, 4.9, 6.0], "optB88-vdW": [5.2, 6.5, 7.4], "RPBE": [4.6, 6.0, 7.0], "range": [1.9, 1.6, 1.4], "range_without_RPBE": [1.9, 1.6, 1.4]}}, "backward": {"rev-vdW-DF2_zero_point_change_to_the_top_eV": -0.01, "rev-vdW-DF2_prefactor_over_the_top_at_300_°C_per_s": "7.0e+12", "log10_rate_constant_per_s": {"rev-vdW-DF2": [8.9, 9.6, 10.1], "r²SCAN+rVV10": [7.5, 8.5, 9.1], "optB88-vdW": [9.0, 9.7, 10.2], "RPBE": [9.1, 9.8, 10.2], "range": [1.6, 1.3, 1.1], "range_without_RPBE": [1.5, 1.2, 1.1]}}, "from_the_gas": {"about": "Of an ideal gas that is trapped at every collision, and then either leaves or takes this step, on 15 sites a nm².", "collisions_per_site_and_s_at_10_Pa": [12000.0, 11000.0, 10000.0], "log10_chance_per_collision": {"rev-vdW-DF2": [0.0, 0.0, 0.0], "r²SCAN+rVV10": [0.0, 0.0, 0.0], "optB88-vdW": [0.0, 0.0, 0.0], "RPBE": [0.0, 0.0, 0.0], "range": [0.0, 0.0, 0.0], "range_without_RPBE": [0.0, 0.0, 0.0]}}}, "in_rev-vdW-DF2": {"apart": {"AlF*": "Al to 4 Al and 1 Ti", "Al*": "Al to 5 Al", "F*": "F to 2 Al"}, "along_the_path": {"before": {"eV_against_the_top_on_the_structures_mesh": -0.15, "parting_Al1–F2_Å": 1.84, "bonded": "Al to 5 Al; F to 1 Al"}, "top": {"eV_against_the_top_on_the_structures_mesh": 0.0, "parting_Al1–F2_Å": 2.52, "bonded": "Al to 5 Al; F to 1 Al"}, "after": {"eV_against_the_top_on_the_structures_mesh": -0.38, "parting_Al1–F2_Å": 3.7, "bonded": "Al to 5 Al; F to 2 Al"}}, "at_the_top": {"bonds_to_the_slab_Å": {"Al1–Al(s)": [2.7, 2.81, 2.83, 2.89, 2.92], "F2–Al(s)": [1.74]}, "bader_charge_e": -0.68, "bader_charges_e": {"Al1": 0.26, "F2": -0.94}, "work_function_eV": {"clean": 4.3, "with_it": 4.58}, "largest_move_of_a_slab_atom_Å": 0.22, "wavenumbers_cm-1": "106i 92 103 163 182 484", "structure_Å": "Al1 0.00 0.00 1.39; F2 1.59 -1.89 1.92; Al(s) 0.16 -0.02 -1.30; Al(s) 1.52 -2.20 0.21; Al(s) -1.20 2.16 0.02; Al(s) -1.20 -2.14 0.02; Al(s) 1.48 2.10 0.07"}}, "notes": ["No barrier was sought between the gas and its adsorbed state."], "run_times": ["a search for a fragment's poses with the learned potential PET-MAD (86 atoms): 122 s on 16 vCPUs (Intel Xeon).", "a search for a step's saddles with the learned potential PET-MAD (86 atoms): 406 s on 16 vCPUs (Intel Xeon).", "rev-vdW-DF2 search for a saddle and its ends in our DFT code, with the learned potential PET-MAD choosing the steps (86 atoms): 1,487 s on 16 vCPUs (Intel Xeon).", "rev-vdW-DF2 relaxation of a slab in our DFT code (84 atoms): 22 s on 16 vCPUs (AMD EPYC).", "rev-vdW-DF2 single point on a slab in our DFT code, with a search for lower electronic states, 3 runs (84 to 86 atoms): 16 to 1,128 s each on 16 vCPUs (AMD EPYC, Intel Xeon).", "r²SCAN+rVV10 single point on a slab in our DFT code, with a search for lower electronic states, 2 runs (84 to 86 atoms): 87 to 157 s each on 16 vCPUs (AMD EPYC).", "optB88-vdW single point on a slab in our DFT code, with a search for lower electronic states, 2 runs (84 to 86 atoms): 23 to 138 s each on 16 vCPUs (AMD EPYC, Intel Xeon).", "RPBE single point on a slab in our DFT code, with a search for lower electronic states, 2 runs (84 to 86 atoms): 21 to 65 s each on 16 vCPUs (AMD EPYC, Intel Xeon).", "searches for saddles and their ends with a learned potential, and not DFT (86 atoms): 12 s on one shared H100.", "rev-vdW-DF2 force constants of an adsorbate by finite differences in our DFT code (86 atoms): 323 s on 16 vCPUs (Intel Xeon)."]}